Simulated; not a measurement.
{"formula": "LaAu3Sn2", "space_group": "Immm", "property": "relaxed structure and formation energy", "method": {"name": "r²SCAN", "program": "dft", "known_error": "On alloys and other crystals with few anions or none in our tests, it missed measured formation enthalpies by 0.05 eV per atom and volumes by 1.5% on average. Its competing phases and elements may have used any of our builds. Put on one zero, their energies agreed within 0.13 meV per atom in nine of ten, but about one magnetic run in fifty ended in another state."}, "notes": ["A learned potential took the relaxation's first steps, and DFT finished it. No distortion of lower symmetry was looked for, except any that an order of spins or orbitals brings, so the crystal may be unstable against one.", "The values with spin–orbit coupling rest on a further run, with no atom moved. All the others leave it out.", "The hull is built from a list of measured and predicted phases of these elements, in the same method. Most of those were relaxed by a learned potential and then loosely by DFT, which in a few left the potential's cell as it was.", "In our tests the cohesive energies of 22 transition metals missed by 0.4 eV per atom on average, and a compound carries its elements' errors in proportion.", "The states at the Fermi level are averaged over about 0.1 eV.", "A label such as Au1 counts that element's sites, in the structure's order.", "The formation energy is relative to double hcp La, fcc Au and grey Sn.", "Our list of phases has no other structure of this formula, so none was compared.", "r²SCAN puts grey tin, the reference for Sn, about 0.1 eV per atom too far below white tin, the metal (against the real difference in Mehl et al., arXiv:2010.07168). So a metal's formation energy can be about 0.1 eV too high for each Sn atom, as our fit to measured intermetallics also finds, with a wide scatter. That changes its energy above the hull only where elemental Sn is a competing phase."], "values": {"formation_energy_eV_per_atom": -0.541, "energy_above_hull_meV_per_atom": 39, "cohesive_energy_eV_per_atom": 3.99, "band_gap_eV": 0.0, "states_at_fermi_level_per_eV_per_atom": 0.33, "unenhanced_sommerfeld_coefficient_mJ_per_K2_per_mol_of_atoms": 0.78, "density_g_per_cm3": 11.38, "volume_Å3_per_atom": 23.51, "magnetic_order": "none", "formation_energy_with_spin_orbit_eV_per_atom": -0.543, "band_gap_with_spin_orbit_eV": 0.0, "states_at_fermi_level_with_spin_orbit_per_eV_per_atom": 0.35, "dimensions_of_bonding": 3, "is_polar": false, "nearest_neighbours_Å": {"Au–Sn": 2.65, "La–Au": 3.15}, "neighbours": {"La": "8 Au (2 at 3.15, 2 at 3.28 and 4 at 3.29 Å) and 6 Sn (4 at 3.51 and 2 at 3.68 Å) [2 more Sn at 3.93 Å]", "Au1": "4 Sn (2 at 2.65 and 2 at 2.95 Å), 1 Au at 2.72 Å and 2 La at 3.28 Å", "Au2": "4 Sn (1 at 2.86, 1 at 2.96 and 2 at 3.01 Å), 3 Au (2 at 3.10 and 1 at 3.55 Å) and 3 La (1 at 3.15 and 2 at 3.29 Å)", "Sn1": "4 Au (2 at 2.65 and 2 at 2.86 Å), 1 Sn at 2.90 Å and 4 La at 3.51 Å", "Sn2": "8 Au (2 at 2.95, 2 at 2.96 and 4 at 3.01 Å) and 2 La at 3.68 Å [2 more La at 3.93 Å]"}, "lowest_mixture_of_other_formulas": [{"formula": "LaAu2Sn2", "space_group": "P2_1/m", "share_of_atoms": 0.605, "formation_energy_eV_per_atom": -0.669, "structure_is_from": "our own calculations"}, {"formula": "La14Au51", "space_group": "P-6", "share_of_atoms": 0.212, "formation_energy_eV_per_atom": -0.712, "structure_is_from": "the Materials Project"}, {"formula": "AuSn", "space_group": "P6_3/mmc", "share_of_atoms": 0.183, "formation_energy_eV_per_atom": -0.13, "structure_is_from": "the Materials Project"}], "energy_above_that_mixture_meV_per_atom": 39}, "structure": {"cell": {"a": 4.848, "b": 7.784, "c": 14.956}, "sites": [["La", "4i", 0, 0, 0.1393], ["Au", "4g", 0, 0.3256, 0], ["Au", "8l", 0, 0.2278, 0.3137], ["Sn", "4h", 0, 0.3134, 0.5], ["Sn", "4j", 0.5, 0, 0.3245]], "relaxed_in": "r²SCAN", "before_relaxation": {"source": "a calculated one from the Alexandria database", "space_group": "Immm", "cell": {"a": 4.896, "b": 7.801, "c": 15.085}, "sites": [["La", "4i", 0, 0, 0.1386], ["Au", "4g", 0, 0.3242, 0], ["Au", "8l", 0, 0.2252, 0.3144], ["Sn", "4h", 0, 0.3135, 0.5], ["Sn", "4j", 0.5, 0, 0.3237]]}}, "notes_on_the_results": {"notes": ["The relaxed crystal is itself among the listed phases, one from Alexandria.", "No lower state came from starting with parallel spins."]}, "run_times": {"relaxation_and_ground_state": ["The learned potential PET-MAD, first guess at the structure, which DFT may not use (12 atoms): 16 s on 4 vCPUs (AMD EPYC).", "r²SCAN single point, 5 runs (12 atoms): from 15 s (135 k-points, spin-polarised, light settings) to 32 s (320 k-points) on 4 vCPUs (Intel Xeon), summing to 1.9 min.", "r²SCAN relaxation (12 atoms, 135 k-points, 6 steps): 25 s on 4 vCPUs (AMD EPYC 9R45).", "r²SCAN single point with band energies (12 atoms, 160 k-points, bands at 153 k-points): 2.1 min on 4 vCPUs (Intel Xeon Platinum 8259CL).", "r²SCAN single point with density of states (12 atoms, 72 k-points, 576-point k-mesh for the density of states): 24 s on 4 vCPUs (AMD EPYC 9R45).", "r²SCAN+SOC single point with density of states (12 atoms, 72 k-points, 576-point k-mesh for the density of states): 2.3 min on 4 vCPUs (AMD EPYC).", "Together these used 30 vCPU-minutes."]}}